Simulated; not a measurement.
{"formula": "Ba2TiO4", "space_group": "P2_1/c", "property": "band gap under pressure", "method": {"name": "r²SCAN, from cells of slightly less and more volume with the shape and atoms relaxed, at 0 K", "program": "dft", "known_error": "In our tests of r²SCAN on nine mostly stiff crystals without moments, the gap's dE/d ln V was on average 1.0 eV from the measured one and its dE/dP 7 meV per GPa, though a soft crystal's error per GPa can be many times that."}, "notes": ["The remaining notes are on the crystal's structure and ground state.", "In a wide-gap oxide of Ti, V, Nb, Ta, Mo or W, the gap in r²SCAN is typically 0 to 15% below the measured edge of absorption, by our tests."], "values": {"gap_slope_with_pressure_meV_per_GPa": 31.2, "gap_slope_with_log_volume_eV": -2.16, "least_direct_gap_slope_with_log_volume_eV": -2.98, "hydrostatic_bulk_modulus_GPa": 69.3}, "structure": {"cell": {"a": 6.147, "b": 7.682, "c": 11.873, "beta": 117.45}, "sites": [["Ba", "4e", 0.0252, -0.0011, 0.3007], ["Ba", "4e", 0.3069, 0.1595, 0.0744], ["Ti", "4e", 0.3434, 0.72, 0.0828], ["O", "4e", 0.1425, 0.6754, 0.6375], ["O", "4e", 0.2591, 0.6813, 0.428], ["O", "4e", 0.2791, 0.0091, 0.5656], ["O", "4e", 0.3336, 0.2397, 0.8116]], "relaxed_in": "r²SCAN", "starting_structure": "a measured one from the Crystallography Open Database"}, "ground_state": {"method": "r²SCAN", "program": "dft", "energy_above_hull_meV_per_atom": 0, "band_gap_eV": 4.8, "magnetic_order": "none"}, "notes_on_the_results": {"notes": ["With 2% less and more volume (steps of 0.02 in ln V), and the shape and atoms relaxed, the pressure changes by +1.44 and −1.33 GPa, which is a bulk modulus of 69.3 GPa. Each 1% of volume changes a by 0.41%, b by 0.26% and c by 0.31%, and the angles too.", "The r²SCAN gap changes by +40 meV when squeezed and by −46 meV when stretched, so dE/d ln V is −2.16 eV and dE/dP is 31.2 meV per GPa.", "The least direct gap changes by +58 meV when squeezed and by −61 meV when stretched, so its dE/d ln V is −2.98 eV and its dE/dP is 43.0 meV per GPa."]}, "run_times": {"this_property": ["r²SCAN relaxation in a fixed cell, 9 runs (28 atoms, 80 k-points): from 17 s (1 step) to 91 s (7 steps) on 16 vCPUs, summing to 9.2 min.", "r²SCAN single point with band energies, 3 runs (28 atoms, 24 k-points, bands at 29 k-points): 11 to 15 s each on 16 vCPUs (AMD EPYC), summing to 38 s.", "Together these used 2.6 vCPU-hours."]}}